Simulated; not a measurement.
{"formula": "Sr4CaFe2O6S2", "space_group": "P-4m2", "property": "magnetic ground state among collinear orders", "method": {"name": "r²SCAN", "program": "dft", "known_error": "On insulators without a U in our tests, it told rightly whether a magnet has a net moment or is an antiferromagnet in 124 of 135, missed measured ordered moments by 0.4 μB on average, and gave an order to 9 of 22 that really have none. Its competing phases and elements may have used any of our builds. Put on one zero, their energies agreed within 0.13 meV per atom in nine of ten, but about one magnetic run in fifty ended in another state."}, "notes": ["The moments are spins alone, and a site's is that within a sphere whose radius is about 0.4 of its atom's shortest bond.", "A label such as O3 counts that element's sites, in the structure's order."], "caution": "Some of these results are doubtful; see the notes after them.", "values": {"magnetic_order": "antiferromagnetic", "kind_of_order_is_decided_in_this_method": true, "net_moment_μB_per_formula_unit": 0.0, "site_moments_μB": {"Fe": [3.62, -3.62], "O3": [0.2, -0.2]}, "list_of_orders": [{"order": "the ground state's order (spins opposed in all of the Fe–Fe pairs at 3.92 Å, half at 6.55 Å and half at 11.08 Å)", "energy_meV_per_magnetic_atom": -247}, {"order": "spins opposed in half of the Fe–Fe pairs at 3.92 Å, half at 6.55 Å and half at 11.08 Å", "energy_meV_per_magnetic_atom": -132}, {"order": "spins opposed in none of the Fe–Fe pairs at 3.92 Å, all at 6.55 Å and all at 11.08 Å", "energy_meV_per_magnetic_atom": -1.9}, {"order": "spins opposed in none of the Fe–Fe pairs at 3.92 Å, all at 6.55 Å and none at 11.08 Å", "energy_meV_per_magnetic_atom": -1.8}, {"order": "parallel spins", "energy_meV_per_magnetic_atom": 0}]}, "structure": {"cell": {"a": 3.898, "c": 16.733}, "sites": [["Sr", "2g", 0, 0.5, 0.2047], ["Sr", "2g", 0, 0.5, 0.4173], ["Ca", "1a", 0, 0, 0], ["Fe", "2g", 0, 0.5, 0.6775], ["O", "2e", 0, 0, 0.3021], ["O", "2f", 0.5, 0.5, 0.3023], ["O", "2g", 0, 0.5, 0.5643], ["S", "2g", 0, 0.5, 0.8877]], "relaxed_in": "r²SCAN", "starting_structure": "a calculated one from the Alexandria database"}, "ground_state": {"method": "r²SCAN", "program": "dft", "energy_above_hull_meV_per_atom": 61}, "notes_on_the_results": {"notes": ["By their coarse meshes of k-points, the list's energies can be several meV off.", "Spins are opposed in all of the Fe–Fe pairs at 3.90 Å and in none at 5.51 Å. The spins form alternating (110) layers, 2.8 Å apart. The pairs that O bridges at over 140° are Fe–O–Fe at 3.90 Å (160°), all opposed.", "This is the lowest state found from nine collinear starts. The list's distances and energies, per Fe, are from rougher runs with fewer k-points, on the structure relaxed from parallel spins. With the two compared states relaxed and with the full k-points, this state lies 253 meV per Fe below parallel spins. The list leaves out further states, from 0.0 up. In the list, the states at −1.9, −1.8 and 0 are metals.", "Without a U, the gap in r²SCAN of a compound with moments on an open d shell can be several times too narrow."]}}